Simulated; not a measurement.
{"material": "amorphous HfSiO₄", "defect": "interstitial Fe", "method": "These results are calculated by density functional theory, in the hybrid HSE06 unless a key names another functional. The film is modelled by 6 periodic cells, with no surface, which were chosen from 8 for a low energy, a wide gap and few dangling bonds. First the learned potential PET-MAD-S 1.6 quenched them from the melt at about 70 K/ps, with springs to keep hot anions from pairing. r²SCAN then aged each by keeping whichever of over 100 local disturbances lowered it, and r²SCAN+rVV10 relaxed it to zero stress. Plain r²SCAN then relaxed its atoms once more. Each site is a random hollow of a cell. The film only relaxes about the defect, and isn't melted or annealed with it, so an impurity that was there during growth may be bonded otherwise. The search can move the defect by a bond or more, and to another place at each charge. Our plane-wave PAW DFT code relaxed each charge at fixed volume and spin, first in r²SCAN (500 eV) from distorted starts and from the neighbouring charges' structures, and then in HSE06 (450 eV) from the best of those, at Γ. Spin–orbit coupling and zero-point motion are left out. Charged cells have Kumagai and Oba's correction, and vertical levels that of Gake et al., both in our own code, with the film's dielectric constants from perturbation theory in r²SCAN, at Γ in one to three of its cells.", "known_error": "In our tests, mostly on vacancies, H and main-group guests in oxides and nitrides, a site's thermodynamic level in HSE06 moved by 0.05 eV in VASP at the same structures (root mean square), by 0.2 in a cell four times as large, and by 0.2 with 60% more starts, which moved a mean of six sites by 0.1. Most hardly moved, and a few by 1 eV or more. Those starts moved HSE06's vertical levels by 0.4 eV, and formation energies in both HSE06 and r²SCAN by 0.2, apart from two sites in Si₃N₄. Where we compared them, HSE06's gaps of such cells lay from about 1.5 eV under measured ones (SiO₂ and AlN) to about 1 over (Nb₂O₅), so whether a level near an edge is in a real film's gap isn't settled.", "check_against_measurements": "In HSE06, eleven vertical levels in amorphous oxides were 0.9 eV from measured absorption, photoemission and detrapping energies (root mean square), which misses our bar of 0.6, though an absorption also has the attraction that these leave out. The error in a change was 1.2 eV, against 2.1 for predicting none. HSE06's thermodynamic levels in two silicate glasses failed against redox potentials in melts: under 80% of pairs were in order, and changes were worse than predicting none. A melt compensates each charge and these cells don't, and the errors follow the defect's charge, by about 1 eV for each unit.", "definitions": "A level is the Fermi level at which two relaxed charges are equal in energy, whatever barrier lies between them. A vertical level keeps the atoms of its first charge, and has no attraction between electron and hole. Each method's edges are its own highest filled and lowest empty levels of the same cell with nothing added. They can be tail states, and they and the film's own traps can lie on the miscoordinated atoms that a fast quench leaves. U is the level at which a charge gains an electron less that at which it loses one. It is given only at sites where every carrier is on or beside the defect, and the spin on the Fe changes in both steps with no bond between anions made or broken, so its mean needn't be the difference of the mean levels. A carrier counts as spread if under about half of it lies in a sphere of 15 atoms' volume. So small a cell can't hold a shallow, hydrogen-like state. A state with no unpaired electron is spin-restricted. Each method has its own state of each charge, which is the lowest that it found, except that one with a spread carrier has to be 0.7 eV lower to count, and one with a carrier trapped elsewhere 0.5 eV. Charges that weren't tried can be lower, as the film itself can trap further carriers. A bond is any contact within 0.45 Å of the covalent radii's sum that no third atom bridges at over 80°. Formation energies have the Fermi level at the method's own valence edge, and exchange atoms with bcc Fe. They leave out what the glass itself gained, where undoing the defect shows a gain. If the Fe held all the change, its formal valence would be the charge. An atom's spin or share is that in its Voronoi cell.", "charges_tried": ["+3", "+2", "+1", "0"], "charges_left_out_as_too_large_for_the_cell": ["+4"], "site": "2 of 6", "place_angstrom": [7.1, 2.45, 8.28], "the_host_cells_atoms_by_number_of_bonds_in_r2scan": {"Hf": {"5": 3, "6": 8, "7": 5, "8": 2}, "O": {"2": 35, "3": 32, "4": 5}, "Si": {"4": 18}}, "structure_before_relaxing_made_from_the_r2scan_host": {"lattice_angstrom": [[11.216, -0.168, -0.146], [-0.168, 11.274, -0.493], [-0.139, -0.49, 11.715]], "positions_angstrom": {"Hf1": [1.93, 1.25, 8.39], "Hf2": [2.91, 9.06, 1.54], "Hf3": [10.09, 8.39, 4.92], "Hf4": [0.16, 4.84, 1.02], "Hf5": [9.53, 5.81, 10.0], "Hf6": [2.87, 10.13, 9.76], "Hf7": [6.29, 4.38, 2.33], "Hf8": [3.73, 6.86, 9.02], "Hf9": [10.75, 9.46, 1.72], "Hf10": [5.75, 0.67, 1.84], "Hf11": [1.45, 8.65, 7.02], "Hf12": [9.83, 2.53, 3.53], "Hf13": [9.43, 9.12, 8.58], "Hf14": [6.83, 5.53, 8.17], "Hf15": [1.08, 7.36, 10.75], "Hf16": [6.08, 7.21, 0.32], "Hf17": [0.97, 0.13, 5.03], "Hf18": [6.47, 8.53, 9.3], "O19": [9.74, 5.62, 2.14], "O20": [7.27, 0.01, 6.18], "O21": [1.06, 9.47, 5.3], "O22": [1.35, 10.7, 2.19], "O23": [5.61, 6.73, 10.04], "O24": [9.31, 8.12, 2.23], "O25": [11.22, 6.27, -0.28], "O26": [7.49, 9.39, 7.6], "O27": [4.58, 8.04, 1.12], "O28": [2.6, 1.83, 1.89], "O29": [9.45, 2.21, 8.17], "O30": [4.78, 4.81, 3.42], "O31": [7.71, 4.03, 3.76], "O32": [6.89, 4.81, 6.34], "O33": [3.09, 2.79, 7.92], "O34": [0.94, 1.02, 6.74], "O35": [7.64, 3.45, 0.33], "O36": [2.51, 5.75, 4.5], "O37": [10.19, -0.3, 8.95], "O38": [7.93, 9.89, 9.94], "O39": [8.47, 1.25, 4.09], "O40": [7.17, 4.47, 9.86], "O41": [9.7, 3.88, 11.03], "O42": [3.83, 0.64, 9.33], "O43": [7.16, 6.43, 2.04], "O44": [5.62, 9.14, 5.75], "O45": [0.48, 1.97, 9.48], "O46": [6.55, 2.37, 5.43], "O47": [9.89, 2.95, 1.48], "O48": [4.76, 4.96, 8.35], "O49": [11.25, 4.01, 7.08], "O50": [0.69, 6.78, 6.68], "O51": [2.0, 0.77, -0.49], "O52": [8.05, 7.11, 8.97], "O53": [5.71, 2.35, 10.27], "O54": [11.26, 1.35, 3.76], "O55": [1.95, -0.84, 8.53], "O56": [7.51, 0.28, 1.08], "O57": [3.42, 7.96, 6.87], "O58": [9.55, 10.2, 0.39], "O59": [0.28, 7.05, 3.86], "O60": [8.51, 6.8, -0.02], "O61": [8.97, 4.82, 8.13], "O62": [2.76, 0.8, 4.42], "O63": [4.92, 6.66, 5.15], "O64": [4.0, 4.26, 5.93], "O65": [10.4, 7.92, 9.88], "O66": [4.52, 8.95, 9.31], "O67": [2.79, 6.28, 10.58], "O68": [2.41, 8.95, 11.32], "O69": [0.91, 8.43, 1.08], "O70": [9.02, 3.35, 5.86], "O71": [3.8, 10.9, 1.83], "O72": [0.2, 5.91, 9.16], "O73": [5.77, 7.29, 7.58], "O74": [6.1, 0.27, 3.76], "O75": [1.98, 8.13, 9.0], "O76": [10.45, 9.96, 3.64], "O77": [1.57, 5.7, 2.08], "O78": [9.32, 1.36, 10.7], "O79": [4.89, 0.57, -0.14], "O80": [2.42, 5.34, 7.86], "O81": [9.3, 6.49, 4.73], "O82": [10.82, 4.25, 3.93], "O83": [3.54, 2.85, -0.38], "O84": [6.97, 9.04, -0.13], "O85": [8.25, 8.99, 5.14], "O86": [5.72, 2.57, 1.97], "O87": [-0.79, 8.85, 7.06], "O88": [5.74, 5.06, 0.31], "O89": [2.63, 7.98, 3.17], "O90": [1.11, 3.29, 0.37], "Si91": [7.08, 0.92, 4.85], "Si92": [2.23, 2.15, 0.32], "Si93": [10.29, 5.73, 3.76], "Si94": [9.19, 3.06, 0.0], "Si95": [7.47, 3.69, 5.36], "Si96": [4.91, 7.8, 6.26], "Si97": [8.21, -0.95, 0.35], "Si98": [8.7, 6.79, 1.59], "Si99": [3.6, 4.21, 7.48], "Si100": [6.42, 3.61, 10.97], "Si101": [4.05, 5.35, 4.75], "Si102": [7.13, 9.71, 6.02], "Si103": [10.17, 1.27, 9.29], "Si104": [1.81, 6.64, 3.36], "Si105": [4.61, 1.87, -1.09], "Si106": [2.7, 0.56, 2.85], "Si107": [0.77, 5.55, 7.69], "Si108": [9.69, 3.58, 7.34], "Fe109": [7.1, 2.45, 8.28]}}, "gap_in_hse06_ev": 6.01, "gap_in_r2scan_ev": 4.84, "levels": [{"charges": "+3/+2", "above_valence_edge_in_hse06_ev": 0.63, "below_conduction_edge_in_hse06_ev": 5.38, "above_valence_edge_in_r2scan_ev": 0.22}, {"charges": "+2/+1", "above_valence_edge_in_hse06_ev": 4.13, "below_conduction_edge_in_hse06_ev": 1.88, "above_valence_edge_in_r2scan_ev": 3.05}, {"charges": "+1/0", "above_valence_edge_in_hse06_ev": 4.88, "below_conduction_edge_in_hse06_ev": 1.13, "above_valence_edge_in_r2scan_ev": 4.1}], "vertical_levels": [{"from_charge": "+3", "to_charge": "+2", "above_valence_edge_in_hse06_ev": 1.76, "below_conduction_edge_in_hse06_ev": 4.25}, {"from_charge": "+2", "to_charge": "+3", "above_valence_edge_in_hse06_ev": -0.52, "below_conduction_edge_in_hse06_ev": 6.53, "notes_on_hse06": ["Here it lies within the valence band."]}, {"from_charge": "+2", "to_charge": "+1", "above_valence_edge_in_hse06_ev": 5.34, "below_conduction_edge_in_hse06_ev": 0.67}, {"from_charge": "+1", "to_charge": "+2", "above_valence_edge_in_hse06_ev": 2.34, "below_conduction_edge_in_hse06_ev": 3.67}, {"from_charge": "0", "to_charge": "+1", "above_valence_edge_in_hse06_ev": 2.66, "below_conduction_edge_in_hse06_ev": 3.35}], "u_by_charge_in_hse06_ev": {"+2": 3.5, "+1": 0.76}, "states_in_hse06": [{"charge": "+3", "unpaired_electrons": 5, "carriers": "on or beside the defect", "lowest_of_the_charges_tried_at_fermi_levels": "below 0.63 eV", "formation_energy_in_r2scan_ev": -4.08, "correction_included_in_hse06_ev": 2.17, "bonds_of_the_added_Fe": "O at 1.85, O at 1.86, O at 2.00, O at 2.07 Å", "atoms_with_most_spin": [{"atom": "Fe109", "spin": 4.28}, {"atom": "O34", "spin": 0.3, "from_the_added_atom_angstrom": 1.9, "bonds": "Fe at 1.85, Hf at 2.09, Hf at 2.11 Å"}, {"atom": "O62", "spin": 0.16, "from_the_added_atom_angstrom": 1.9, "bonds": "Si at 1.64, Fe at 1.86, Hf at 2.31 Å"}, {"atom": "O33", "spin": 0.12, "from_the_added_atom_angstrom": 2.0, "bonds": "Si at 1.61, Fe at 2.00, Hf at 2.17 Å"}], "unpaired_electrons_tried_in_either_method": [1, 3, 5], "starts": {"HSE06": 1, "r²SCAN": 26}, "largest_force_ev_per_angstrom": 0.012, "relaxed_positions_of_atoms_that_moved_over_0.15_angstrom": {"Hf1": [2.01, 1.19, 8.65], "Hf3": [9.73, 8.27, 4.86], "Hf17": [1.04, -0.03, 4.99], "O21": [1.65, 9.67, 5.39], "O22": [1.34, 10.81, 2.45], "O24": [9.31, 8.08, 2.42], "O25": [11.14, 6.42, -0.25], "O28": [2.42, 1.81, 1.69], "O33": [3.25, 2.7, 7.72], "O34": [1.63, 1.21, 6.57], "O44": [5.44, 9.17, 5.87], "O45": [0.43, 2.11, 9.29], "O51": [2.02, 1.03, -0.86], "O54": [11.24, 1.37, 4.07], "O57": [3.4, 7.78, 7.0], "O62": [2.86, 1.2, 4.27], "O64": [3.77, 4.16, 5.88], "O65": [10.45, 8.05, 9.76], "O67": [2.73, 6.42, 10.65], "O68": [2.35, 9.14, 11.36], "O76": [10.56, 9.83, 3.81], "O80": [2.35, 5.23, 7.99], "O81": [9.25, 6.33, 4.74], "O85": [7.95, 8.87, 5.08], "O87": [-0.78, 8.93, 6.85], "O90": [1.19, 3.48, 0.16], "Si92": [2.25, 2.3, 0.14], "Si102": [6.97, 9.71, 6.04], "Si106": [2.7, 0.66, 2.73], "Fe109": [2.94, 2.26, 5.8]}}, {"charge": "+2", "unpaired_electrons": 4, "carriers": "on or beside the defect", "lowest_of_the_charges_tried_at_fermi_levels": "above 0.63 eV and below 4.13 eV", "formation_energy_in_r2scan_ev": -3.87, "correction_included_in_hse06_ev": 1.07, "bonds_of_the_added_Fe": "O at 1.93, O at 2.03, O at 2.08, O at 2.14 Å", "atoms_with_most_spin": [{"atom": "Fe109", "spin": 3.71}], "unpaired_electrons_tried_in_either_method": [0, 2, 4], "starts": {"HSE06": 1, "r²SCAN": 24}, "largest_force_ev_per_angstrom": 0.027, "relaxed_positions_of_atoms_that_moved_over_0.15_angstrom": {"Hf1": [2.0, 1.19, 8.56], "Hf3": [9.76, 8.28, 4.85], "Hf17": [1.1, 0.0, 5.01], "O21": [1.62, 9.61, 5.34], "O22": [1.36, 10.73, 2.38], "O24": [9.32, 8.07, 2.42], "O28": [2.42, 1.78, 1.68], "O33": [3.22, 2.74, 7.79], "O34": [1.58, 1.14, 6.59], "O44": [5.45, 9.2, 5.87], "O45": [0.43, 2.07, 9.29], "O51": [2.0, 0.97, -0.84], "O54": [11.22, 1.27, 3.92], "O57": [3.4, 7.8, 7.0], "O62": [2.83, 1.09, 4.25], "O68": [2.33, 9.11, 11.35], "O76": [10.58, 9.82, 3.81], "O80": [2.36, 5.27, 7.98], "O81": [9.25, 6.33, 4.73], "O85": [7.97, 8.88, 5.09], "O87": [-0.8, 8.92, 6.86], "O90": [1.17, 3.44, 0.16], "Si92": [2.23, 2.26, 0.12], "Si102": [6.99, 9.72, 6.04], "Si106": [2.69, 0.62, 2.71], "Fe109": [3.09, 2.23, 5.78]}}, {"charge": "+1", "unpaired_electrons": 3, "carriers": "on or beside the defect", "lowest_of_the_charges_tried_at_fermi_levels": "above 4.13 eV and below 4.88 eV", "formation_energy_in_r2scan_ev": -0.81, "correction_included_in_hse06_ev": 0.38, "bonds_of_the_added_Fe": "O at 1.91, O at 2.05, O at 2.35 Å", "atoms_with_most_spin": [{"atom": "Fe109", "spin": 3.06}], "unpaired_electrons_tried_in_either_method": [1, 3, 5], "starts": {"HSE06": 1, "r²SCAN": 24}, "largest_force_ev_per_angstrom": 0.024, "relaxed_positions_of_atoms_that_moved_over_0.15_angstrom": {"Hf3": [9.75, 8.26, 4.84], "O21": [1.62, 9.63, 5.35], "O24": [9.34, 8.07, 2.4], "O33": [3.24, 2.72, 7.65], "O34": [0.78, 1.02, 6.71], "O44": [5.44, 9.23, 5.89], "O54": [11.26, 1.17, 3.66], "O57": [3.39, 7.81, 6.97], "O76": [10.59, 9.79, 3.81], "O81": [9.23, 6.31, 4.72], "O85": [7.96, 8.88, 5.08], "O87": [-0.83, 8.88, 6.86], "Fe109": [3.61, 1.98, 5.77]}}, {"charge": "0", "unpaired_electrons": 4, "carriers": "on or beside the defect", "lowest_of_the_charges_tried_at_fermi_levels": "above 4.88 eV", "formation_energy_in_r2scan_ev": 3.28, "bonds_of_the_added_Fe": "O at 1.96, Hf at 3.11 Å", "atoms_with_most_spin": [{"atom": "Fe109", "spin": 3.85}], "other_minima": [{"uncorrected_energy_over_this_in_hse06_ev": 0.56, "unpaired_electrons": 2, "carriers": "some trapped elsewhere in the film"}], "unpaired_electrons_tried_in_either_method": [0, 2, 4], "starts": {"HSE06": 2, "r²SCAN": 26}, "largest_force_ev_per_angstrom": 0.035, "relaxed_positions_of_atoms_that_moved_over_0.15_angstrom": {"Hf1": [2.04, 1.15, 8.09], "O21": [0.92, 9.38, 5.27], "O34": [0.68, 1.02, 6.66], "O35": [7.67, 3.31, 0.22], "O45": [0.65, 1.8, 9.37], "O74": [5.96, 0.36, 3.86], "O78": [9.51, 1.33, 10.7], "Si103": [10.32, 1.22, 9.26], "Fe109": [3.93, 0.27, 5.79]}}]}